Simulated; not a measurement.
{"title": "The residual resistivity of amorphous Rh65N35", "composition, at.%": {"Rh": 65.0, "N": 35.0}, "series": ["The residual resistivity of amorphous Rh–N"], "method": "The Kubo–Greenwood formula, summed by our own script on the levels and velocities of plane-wave PAW DFT in VASP 6.6.1, in r²SCAN, PBEsol and LDA, all on structures that PBEsol relaxed at 520 eV on 2×2×2 k-points. Each method has one self-consistent run on each cell, on 8 other inequivalent k-points, at 400 eV, with a Gaussian smearing of 0.1 eV and the PBE PAW datasets N and Rh. The runs have no spin, and no moments were tried. A periodic cell conducts perfectly by itself, so each one's conductivity, as a mean over directions, was summed with an added scattering rate η of 0.1 to 0.5 eV (a Lorentzian's half width), and fitted to 1/(ρ + aη) + cη. The result is the cells' mean ρ, and the extrapolation is our own. The atoms are at rest, so it leaves out phonons, as well as grain boundaries, surfaces, spin–orbit coupling and localisation beyond the cell.", "structures found by": "Three glasses of 140 atoms in a cube were quenched on the learned potential PET-MAD-XS, which has no spin, with every mass set to 40 u. Each random packing was held at 4200 K for 4 ps, cooled to 1260 K at a fixed volume, in 20 ps, and then further at zero pressure. The learned potential PET-MAD relaxed its atoms, and PBEsol then relaxed those and its volume. That is a far faster quench than any real one, and a deposited film may be less dense, differently ordered, partly crystalline or of several phases.", "our tests": "We haven't tested the size of the glass's cell, or the speed of its quench.", "lab check": "This method missed its lab check on glasses. r²SCAN (or PBEsol, for one with moments) was off by a factor of 1.5 on average, where our limit for passing is 1.35, against the measured resistivities of 14 amorphous alloys of transition metals with Si, Al or N. It was too low for 12 of them, and sevenfold too low for the richest in Si. It also put two of Ti with Si in the wrong order, among three pairs that differ only in composition. All were of two elements, only one had N, and none had Cu, Ru, Rh, Ir, B, C, O or two transition metals.", "doubts": ["Some of these results are doubtful; see the notes after them."], "results": {"r²SCAN": {"the residual resistivity, in µΩ·cm": 161, "the same from each cell alone, µΩ·cm": [174, 151, 159], "the same from η of 0.2 to 0.6 eV, µΩ·cm": 161, "states at the Fermi level, per eV and atom": 0.7}, "PBEsol": {"the residual resistivity, in µΩ·cm": 156, "the same from each cell alone, µΩ·cm": [167, 146, 154], "the same from η of 0.2 to 0.6 eV, µΩ·cm": 155, "states at the Fermi level, per eV and atom": 0.77}, "LDA": {"the residual resistivity, in µΩ·cm": 155, "the same from each cell alone, µΩ·cm": [167, 146, 153], "the same from η of 0.2 to 0.6 eV, µΩ·cm": 155, "states at the Fermi level, per eV and atom": 0.77}}, "the methods' range, as % of their mean": 4, "each element's rough share of the states at the Fermi level within the atoms' spheres, in r²SCAN, %": {"Rh": 94, "N": 6}, "the relaxed cells, in PBEsol": {"density, g/cm³": 9.35, "shortest and typical distance from an atom of the first element to the nearest of the second, Å": {"N–N": [1.12, 2.78], "N–Rh": [1.84, 1.92], "Rh–Rh": [2.51, 2.63]}}, "the first cell": {"vectors, Å": [[12.155, 0.0, 0.0], [0.0, 12.155, 0.0], [0.0, 0.0, 12.155]], "atoms, Å": [["N", 4.85, 3.1, 6.93], ["N", 6.79, 1.03, 10.52], ["N", 3.71, 4.26, 0.82], ["N", 9.83, 2.7, 1.76], ["N", 6.01, 7.53, 5.94], ["N", 6.73, 6.29, 10.25], ["N", 0.11, 4.17, 5.9], ["N", 11.32, 7.55, 4.94], ["N", 7.25, 11.53, 2.28], ["N", 4.42, 8.06, 10.04], ["N", 1.59, 6.84, 7.75], ["N", 4.11, 5.36, 8.44], ["N", 10.83, 9.86, 6.63], ["N", 6.65, 8.83, 0.73], ["N", 2.04, 9.94, 1.58], ["N", 0.59, 4.09, 1.18], ["N", 10.86, 6.99, 0.05], ["N", 1.79, 10.05, 6.44], ["N", 3.87, 10.95, 4.32], ["N", 9.23, 1.39, 11.18], ["N", 8.07, 5.56, 1.18], ["N", 10.86, 11.59, 1.26], ["N", 0.94, 7.95, 10.57], ["N", 2.15, 2.39, 6.77], ["N", 10.0, 6.69, 7.46], ["N", 2.71, 7.43, 4.56], ["N", 5.67, 2.02, 2.69], ["N", 5.07, 6.44, 2.71], ["N", 10.28, 6.28, 2.95], ["N", 11.48, 1.29, 5.57], ["N", 0.31, 11.57, 9.31], ["N", 1.06, 7.55, 1.72], ["N", 6.27, 10.21, 8.31], ["N", 2.22, 4.62, 10.66], ["N", 8.91, 9.22, 2.24], ["N", 11.83, 8.24, 4.22], ["N", 2.95, 4.66, 5.15], ["N", 4.33, 11.39, 1.02], ["N", 10.43, 4.43, 10.58], ["N", 3.84, 0.06, 8.48], ["N", 7.91, 2.32, 4.6], ["N", 8.08, 4.73, 6.05], ["N", 8.42, 8.66, 3.13], ["N", 8.76, 2.01, 7.48], ["N", 1.18, 0.37, 0.03], ["N", 7.82, 9.35, 10.5], ["N", 0.46, 11.02, 3.57], ["N", 9.61, 5.58, 3.52], ["N", 7.47, 10.19, 5.2], ["Rh", 1.19, 4.67, 4.4], ["Rh", 4.87, 0.28, 4.85], ["Rh", 11.62, 3.04, 2.33], ["Rh", 2.19, 11.88, 3.91], ["Rh", 2.76, 1.68, 8.47], ["Rh", 3.72, 3.49, 11.23], ["Rh", 6.35, 10.58, 10.19], ["Rh", 0.18, 10.65, 5.48], ["Rh", 4.78, 6.16, 10.12], ["Rh", 7.59, 1.25, 6.17], ["Rh", 7.02, 8.62, 7.44], ["Rh", 9.51, 5.67, 12.05], ["Rh", 7.28, 8.34, 4.62], ["Rh", 6.04, 2.81, 4.4], ["Rh", 9.11, 1.69, 3.22], ["Rh", 9.19, 11.32, 2.15], ["Rh", 11.04, 3.06, 4.91], ["Rh", 9.98, 5.81, 9.26], ["Rh", 12.1, 0.79, 10.67], ["Rh", 0.05, 9.71, 9.82], ["Rh", 2.06, 6.42, 11.17], ["Rh", 10.26, 8.04, 10.76], ["Rh", 8.87, 3.23, 10.85], ["Rh", 5.37, 3.5, 1.47], ["Rh", 8.04, 12.05, 11.52], ["Rh", 10.78, 10.7, 11.76], ["Rh", 9.29, 3.89, 7.42], ["Rh", 8.95, 10.29, 6.48], ["Rh", 2.85, 9.35, 4.95], ["Rh", 0.67, 3.31, 7.55], ["Rh", 8.6, 4.09, 4.23], ["Rh", 2.18, 8.7, 7.71], ["Rh", 7.46, 11.76, 4.15], ["Rh", 7.44, 1.94, 8.9], ["Rh", 4.99, 0.81, 9.92], ["Rh", 3.77, 1.85, 2.98], ["Rh", 2.22, 11.25, 9.19], ["Rh", 4.24, 6.08, 0.92], ["Rh", 11.06, 3.0, 9.38], ["Rh", 6.15, 10.74, 0.9], ["Rh", 5.09, 6.68, 7.46], ["Rh", 6.52, 5.75, 5.25], ["Rh", 9.72, 0.62, 9.52], ["Rh", 2.19, 5.21, 8.68], ["Rh", 1.31, 3.11, 10.14], ["Rh", 6.77, 5.59, 2.62], ["Rh", 3.37, 11.18, 6.82], ["Rh", 2.29, 3.87, 2.04], ["Rh", 11.45, 5.46, 7.07], ["Rh", 4.53, 1.07, 0.58], ["Rh", 2.56, 1.06, 11.1], ["Rh", 0.1, 8.46, 0.21], ["Rh", 0.81, 9.18, 2.93], ["Rh", 2.68, 8.83, 10.32], ["Rh", 1.58, 1.38, 1.57], ["Rh", 1.04, 0.86, 6.37], ["Rh", 4.28, 4.87, 3.76], ["Rh", 1.31, 2.13, 4.0], ["Rh", 11.58, 3.54, 11.89], ["Rh", 6.32, 11.0, 6.57], ["Rh", 7.27, 4.71, 9.4], ["Rh", 5.11, 8.55, 11.75], ["Rh", 9.18, 10.25, 9.54], ["Rh", 5.59, 8.23, 2.19], ["Rh", 6.72, 5.4, 11.97], ["Rh", 4.76, 3.59, 8.82], ["Rh", 4.63, 9.27, 8.56], ["Rh", 8.13, 6.29, 7.27], ["Rh", 10.32, 1.2, 0.57], ["Rh", 11.63, 0.3, 2.83], ["Rh", 0.2, 5.93, 0.91], ["Rh", 4.62, 7.41, 4.52], ["Rh", 6.64, 3.73, 6.95], ["Rh", 8.23, 3.63, 1.3], ["Rh", 1.47, 10.64, 12.04], ["Rh", 3.54, 2.86, 5.51], ["Rh", 8.45, 9.38, 0.19], ["Rh", 10.29, 8.49, 7.91], ["Rh", 7.96, 7.64, 9.66], ["Rh", 11.2, 11.29, 7.88], ["Rh", 3.72, 10.26, 2.5], ["Rh", 3.96, 10.97, 11.34], ["Rh", 5.08, 1.21, 7.26], ["Rh", 10.62, 1.6, 7.26], ["Rh", 2.57, 6.35, 6.17], ["Rh", 0.14, 7.18, 8.96], ["Rh", 2.74, 8.28, 0.83], ["Rh", 6.31, 2.72, 11.26], ["Rh", 6.97, 1.16, 1.56], ["Rh", 10.1, 0.09, 5.06], ["Rh", 2.18, 6.58, 2.93]]}, "notes_on_the_results": {"doubts": ["Up to 16 of a cell's light atoms ended within 1.6 Å of another, and so are bonded to each other.", "Over a quarter of a cell's N has paired, some as closely as in N₂, so it is partly a metal with trapped molecules.", "A relaxation stopped early, with forces of up to 0.68 eV/Å and pressures of up to 0.1 GPa."]}, "run_times": ["melting and quenching, on the learned potential PET-MAD-XS, 3 runs (140 atoms): 847 to 1,452 s each on 4 vCPUs (AMD EPYC, Intel Xeon).", "relaxations with the learned potential PET-MAD, and not DFT, 3 runs (140 atoms): 42 to 74 s each on 4 vCPUs (Intel Xeon).", "PBEsol relaxation, in VASP, 12 runs (140 atoms): 2,166 to 3,766 s each on 32 vCPUs (AMD EPYC, Intel Xeon).", "r²SCAN single point with optical matrix elements, in VASP, 3 runs (140 atoms): 1,112 to 1,838 s each on 32 vCPUs (AMD EPYC, Intel Xeon).", "PBEsol single point with optical matrix elements, in VASP, 3 runs (140 atoms): 905 to 1,392 s each on 32 vCPUs (AMD EPYC).", "LDA single point with optical matrix elements, in VASP, 3 runs (140 atoms): 888 to 16,542 s each on 32 vCPUs (AMD EPYC, Intel Xeon)."]}